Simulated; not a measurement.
{"formula": "Rb2Sn2O3", "space_group": "R-3m", "property": "electronic permittivity and Born charges", "method": {"name": "HSE06 perturbation theory, with the ions held, on the structure from r²SCAN", "program": "dft", "known_error": "In our tests of HSE06 on 19 crystals without moments, the electronic permittivity was typically 2% from the measured one, and at worst 35% too low."}, "notes": ["The indices and the reflectance, at normal incidence, hold well below the gap and above the vibrations, and the polarisability is by Clausius and Mossotti's relation. A single permittivity is a mean over directions, and the single index and the reflectance follow from the mean electronic permittivity. The principal indices are listed lowest first, and the birefringence is their spread.", "Tensors have x along a and y in the plane of a and b, and a Born tensor is that of the atom at its site's listed position, with a row for each direction of the field. An element's sites are numbered in the structure's order.", "The structure's stability wasn't tested in HSE06.", "The values leave out spin–orbit coupling.", "The remaining notes are on the crystal's structure and ground state.", "The gap in r²SCAN is typically 20 to 30% too narrow, by our tests."], "caution": "Some of these results are doubtful; see the notes after them.", "structure": {"cell": {"a": 6.111, "c": 15.128}, "sites": [["Rb", "3a", 0, 0, 0], ["Rb", "3b", 0, 0, 0.5], ["Sn", "6c", 0, 0, 0.2357], ["O", "9d", 0.5, 0, 0.5]], "relaxed_in": "r²SCAN", "starting_structure": "a measured one from the Crystallography Open Database"}, "values": {"electronic_permittivity": 4.23, "refractive_index": 2.06, "principal_refractive_indices": [1.969, 2.1, 2.1], "birefringence": 0.131, "reflectance_below_the_gap": 0.12, "electronic_polarisability_Å3_per_formula_unit": 20.2, "electronic_permittivity_tensor": [[4.41, 0, 0], [0, 4.41, 0], [0, 0, 3.88]], "born_charges_e": [{"site": "Rb1", "mean": 1.26, "tensor": [[1.17, 0, 0], [0, 1.17, 0], [0, 0, 1.45]]}, {"site": "Rb2", "mean": 1.2, "tensor": [[1.36, 0, 0], [0, 1.36, 0], [0, 0, 0.89]]}, {"site": "Sn", "mean": 2.33, "tensor": [[2.6, 0, 0], [0, 2.6, 0], [0, 0, 1.8]]}, {"site": "O", "mean": -2.37, "tensor": [[-1.05, 0, 0], [0, -4.1, -2.14], [0, -1.02, -1.98]]}]}, "ground_state": {"method": "r²SCAN", "program": "dft", "energy_above_hull_meV_per_atom": 0, "magnetic_order": "none"}, "notes_on_the_results": {"notes": ["Where the gap without exact exchange is narrow or closed, as it is here, HSE06's electronic permittivity can be far off."]}, "run_times": {"this_property": ["HSE06 single point (7 atoms, 4×4×4 k-mesh): 11 s on 16 vCPUs (AMD EPYC).", "HSE06 DFPT permittivity and Born charges with their ground state (7 atoms, 4×4×4 k-mesh, 6×6×6 k-mesh for the field's response in a reduced basis, 8×8×8 k-mesh for the sum of the electric susceptibility, 2×2×2 k-mesh for the exact exchange in that response): 6.5 min on 16 vCPUs (AMD EPYC).", "Together these used 1.8 vCPU-hours."]}}